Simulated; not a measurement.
{"formula": "MgZnGa", "space_group": "P-6m2", "property": "relaxed structure and formation energy", "method": {"name": "r²SCAN", "program": "dft", "known_error": "On alloys and other crystals with few anions or none in our tests, it missed measured formation enthalpies by 0.05 eV per atom and volumes by 1.5% on average. Its competing phases and elements may have used any of our builds. Put on one zero, their energies agreed within 0.13 meV per atom in nine of ten, but about one magnetic run in fifty ended in another state."}, "notes": ["The hull is built from a list of measured and predicted phases of these elements, in the same method. Most of those were relaxed by a learned potential and then loosely by DFT, which in a few left the potential's cell as it was.", "The states at the Fermi level are averaged over about 0.1 eV.", "The formation energy is relative to hcp Mg, hcp Zn and α-Ga."], "structure": {"cell": {"a": 4.301, "c": 3.266}, "sites": [["Mg", "1a", 0, 0, 0], ["Zn", "1d", "1/3", "2/3", 0.5], ["Ga", "1f", "2/3", "1/3", 0.5]], "relaxed_in": "r²SCAN", "before_relaxation": {"source": "a calculated one from the Alexandria database", "space_group": "P-6m2", "cell": {"a": 4.577, "c": 2.962}, "sites": [["Mg", "1a", 0, 0, 0], ["Zn", "1d", "1/3", "2/3", 0.5], ["Ga", "1f", "2/3", "1/3", 0.5]]}}, "values": {"formation_energy_eV_per_atom": -0.111, "energy_above_hull_meV_per_atom": 46, "cohesive_energy_eV_per_atom": 2.12, "band_gap_eV": 0.0, "states_at_fermi_level_per_eV_per_atom": 0.28, "unenhanced_sommerfeld_coefficient_mJ_per_K2_per_mol_of_atoms": 0.66, "density_g_per_cm3": 5.06, "volume_Å3_per_atom": 17.44, "magnetic_order": "none", "dimensions_of_bonding": 3, "is_polar": false, "nearest_neighbours_Å": {"Zn–Ga": 2.48, "Mg–Ga": 2.97}, "neighbours": {"Mg": "6 Ga at 2.97 Å, 6 Zn at 2.97 Å and 2 Mg at 3.27 Å", "Zn": "3 Ga at 2.48 Å and 6 Mg at 2.97 Å", "Ga": "3 Zn at 2.48 Å and 6 Mg at 2.97 Å"}, "shortest_distances_of_other_pairs_Å": {"Zn–Zn": 3.27, "Ga–Ga": 3.27}, "lowest_mixture_of_other_formulas": [{"formula": "MgGa2", "space_group": "P6_3/mmc", "share_of_atoms": 0.5, "formation_energy_eV_per_atom": -0.149, "structure_is_from": "the Materials Project"}, {"formula": "MgZn2", "space_group": "P6_3/mmc", "share_of_atoms": 0.5, "formation_energy_eV_per_atom": -0.165, "structure_is_from": "the Materials Project"}], "energy_above_that_mixture_meV_per_atom": 46}, "notes_on_the_results": {"notes": ["DFT reaches this structure both by itself and after a learned potential has taken the relaxation's first steps. No distortion of lower symmetry was looked for, except any that an order of spins or orbitals brings, so the crystal may be unstable against one.", "Another structure of this formula, one from Alexandria in space group C2/m, lies 7 meV per atom below the crystal. That structure has a formation energy of −0.118 eV per atom and 17.5 Å³ per atom, and is listed with 6 atoms in its primitive cell. On its own mesh of k-points, that structure's gap is zero in r²SCAN.", "No lower state came from starting with parallel spins."]}, "run_times": {"relaxation_and_ground_state": ["The learned potential PET-MAD, first guess at the structure, which DFT may not use (3 atoms): 10 s on 4 vCPUs (AMD EPYC).", "r²SCAN single point, 5 runs (3 atoms): from 3 s (704 k-points, light settings) to 6 s (200 k-points, spin-polarised) on 4 vCPUs (AMD EPYC), summing to 22 s.", "r²SCAN relaxation, 4 runs (3 atoms): from 5 s (324 k-points, 2 steps) to 14 s (4,725 k-points, 7 steps) on 4 vCPUs (AMD EPYC), summing to 34 s.", "r²SCAN single point with band energies (3 atoms, 972 k-points, bands at 309 k-points): 5 s on 4 vCPUs (AMD EPYC).", "Together these used 4.7 vCPU-minutes."]}}